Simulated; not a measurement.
{"formula": "YSbOSe2", "space_group": "P4/nmm", "property": "optical response and colour of a metal", "method": {"name": "r²SCAN+rVV10", "program": "dft", "known_error": "In our tests on 21 metals, its reflectance near 633 nm missed the measured one by 4 percentage points in the median, but by 19 to 28 in copper, TiN and AuAl₂, and in an earlier test by 38 in VN."}, "notes": ["The spectrum is that of independent particles, without local fields or spin–orbit coupling. The free electrons' damping isn't calculated, but taken as 0.1 eV. The transitions between bands are smeared by 0.1 eV, and their lifetimes, which would smooth peaks and dips, are left out.", "Local fields would change ε most for light polarised perpendicular to its layers.", "The remaining notes are on the crystal's structure and ground state.", "The ground state's two gaps alone don't show whether spin–orbit coupling has inverted the bands."], "caution": "Some of these results are doubtful; see the notes after them.", "structure": {"origin_choice": 2, "cell": {"a": 3.947, "c": 14.319}, "sites": [["Y", "2c", 0.25, 0.25, 0.0765], ["Sb", "2c", 0.25, 0.25, 0.6382], ["O", "2a", 0.75, 0.25, 0], ["Se", "2c", 0.25, 0.25, 0.3907], ["Se", "2c", 0.25, 0.25, 0.816]], "relaxed_in": "r²SCAN+rVV10", "starting_structure": "a guess, made by putting other elements into a structure that a learned potential had relaxed, and scaling its cell"}, "values": {"unscreened_plasma_energy_of_free_electrons_eV": null, "polarisation_of_plasmon_and_onset": "none, as they are those of the mean ε", "lowest_plasmon_eV": null, "interband_onset_eV": null, "reflectance_percent": {"450 nm": 41, "550 nm": 45, "633 nm": 55, "650 nm": 56}, "permittivity_at_633_nm": {"ε1": -2.5, "ε2": 6.7}, "dip_in_reflectance": {"wavelength_nm": 510, "reflectance_percent": 37}, "interband_ε2": {"0.5 eV": 27, "0.75 eV": 27, "1 eV": 39, "1.25 eV": 50, "1.5 eV": 16, "2 eV": 6.4, "3 eV": 5.0, "5 eV": 5.3}, "plasmonic_quality_−ε1/ε2_at_633_nm": 0.38, "colour_CIELAB": {"L*": 73, "a*": 8, "b*": 6, "C*": 10}, "sunlight_absorbed_by_an_opaque_piece_percent": 49, "daylight_through_a_10_nm_film_percent": 46, "width_of_hyperbolic_range_eV": 0.54, "absorption_of_a_small_sphere_in_water_um2_per_um3": {"400 to 700 nm": 23, "700 to 1350 nm": 2.1}, "mean_interband_ε2_from_800_to_2500_nm": 34}, "ground_state": {"method": "r²SCAN+rVV10", "program": "dft", "energy_above_hull_meV_per_atom": 26, "magnetic_order": "none"}, "notes_on_the_results": {"notes": ["A reflectance is a flat surface's at normal incidence, and the colour is that of its mirror reflection in daylight. They and ε are means over polarisations. The film is free-standing, and the sunlight is AM1.5G. The sphere is far smaller than the wavelength, and a value for a range is a mean over photon energy. The dip is the lowest clear local minimum from 390 to 750 nm, and its place is only rough.", "The crystal is so anisotropic that the film is calculated from the whole tensor of ε, and not from its mean. The film's value is the daylight that passes through flat grains which are much wider than the wavelength, averaged over all their orientations, for unpolarised light that falls face on. A single crystal 10 nm thick would pass 38 to 56%, depending on its orientation. A film whose grains are far smaller than its thickness would pass 47%, by Bruggeman's effective medium. We haven't tested either model of the grains against a measured film, and grains of a size between them can give a value outside both.", "In this method it is a semimetal, whose few free carriers depend on how the Fermi level is smeared. Their plasma energy comes out about 0.7 eV (0.8 across c and 0.0 along c), which is too rough to count as a value, and the plasmon gets none either.", "Up to 8 eV, the mean ε₂ of the transitions between bands has local peaks of 54 at 1.2 eV, 11 at 4.2 eV and 7.8 at 5.5 eV. It is already over 1 at 0.3 eV, the lowest energy that is looked at, so no onset is given.", "At 633 nm, by axis, ε is −9.1 + 8.8i across c and 11 + 2.5i along c. Depending on the polarisation, it reflects 67% across c and 29% along c, a contrast of 38 points.", "Between 0.5 and 5 eV, a small sphere of it in water absorbs with its most prominent peak at 3.15 eV, where its cross-section for each volume is 39 μm² per μm³ and ε is −1.2 + 5.0i for the polarisation that absorbs most. The sphere's plasmon needs ε₁ near −3.5 and a small ε₂.", "From 1.44 eV to 1.98 eV the crystal is hyperbolic: ε₁ is negative for one polarisation and positive for another, and in both larger in size than ε₂. The loss matters least at 1.68 eV, where ε is −18 + 13i across c and 11 + 0.35i along c. Its lower end is set by the negative ε₁, and just beyond it ε is −33 + 34i across c. Its upper end is set by the negative ε₁, and just beyond it ε is −8.4 + 8.4i across c.", "The remaining notes are on the crystal's structure and ground state.", "The ground state's bands, in r²SCAN+rVV10, touch or overlap only slightly, and that functional can close a real gap."]}, "run_times": {"this_property": ["r²SCAN+rVV10 single point with independent-particle optics (10 atoms, 243 k-points, 74 empty bands): 23 min on 4 vCPUs (AMD EPYC)."]}}